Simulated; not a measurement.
{"formula": "Sc2Ge2O7", "space_group": "C2/m", "property": "point defect", "of": {"defect": "Ge on Sc's site"}, "method": {"name": "DD-RSH-CAM supercell at one k-point, with the atoms held where r²SCAN left them after a search in PBEsol, and corrected for its size", "program": "VASP 6.6.1, with our DFT code for the band gap and the permittivities, and pydefect 0.10.1 for the correction", "known_error": "This sort of defect wasn't checked systematically, but donors' levels deeper than 0.1 eV were 0.4 eV from measured ones on average, and anion vacancies' 0.2 eV."}, "notes": ["Charges from +1 to −1 were calculated, in a supercell of 66 atoms whose images lie 9.8 Å apart. There, at one mean-value k-point, away from Γ, VASP relaxed nine defect structures with PBEsol, and then, with r²SCAN, the best at each charge that the defect held. A relaxation stops, often at its first step in the second functional, once it is predicted to gain under 4 meV more in the first or 8 meV in the second, and that gain is counted. One that runs out of steps may have up to 50 meV left. The size correction (after Kumagai and Oba) uses a static permittivity of 12 to 43 by axis.", "Only the nearest neighbours are listed, so longer bonds may be left out.", "In our tests on nine oxides of Zn, Cd or main-group metals, DD-RSH-CAM's gap was always wider than the measured one, by 0.7 eV on average. So this gap may be too wide, and levels may lie nearer one edge or both than is given.", "The remaining notes are on the crystal's structure and ground state.", "The gap in r²SCAN is typically 20 to 30% too narrow, by our tests."], "caution": "Some of these results are doubtful; see the notes after them.", "values": {"host_band_gap_eV": 8.04, "stable_charges": [1, -1], "transition_levels": [{"charges": "+1/-1", "above_valence_band_eV": 5.23, "below_conduction_band_eV": 2.81}]}, "structure": {"cell": {"a": 6.569, "b": 8.696, "c": 4.921, "beta": 102.68}, "sites": [["Sc", "4g", 0, 0.3093, 0], ["Ge", "4i", 0.2369, 0, 0.4039], ["O", "2c", 0, 0, 0.5], ["O", "4i", 0.4128, 0, 0.7296], ["O", "8j", 0.2382, 0.1669, 0.2046]], "relaxed_in": "r²SCAN", "starting_structure": "a calculated one from the Open Quantum Materials Database"}, "ground_state": {"method": "r²SCAN", "program": "our DFT code", "energy_above_hull_meV_per_atom": 11, "magnetic_order": "none"}, "notes_on_the_results": {"notes": ["The perfect crystal gains by a distortion that a defect or a carrier set off in another calculation, so it is probably unstable at 0 K, and these numbers are for the undistorted form.", "VASP then ran DD-RSH-CAM on three of the defect's structures and on the perfect cell, with the atoms held. Those are the states that were stable in r²SCAN or might become so, and the hybrid hasn't tested any other charge. The valence-band top is the perfect cell's highest level, moved by r²SCAN's step from its k-point to the true top, and the gap of 8.0 eV is DD-RSH-CAM's by our DFT code. DD-RSH-CAM's share of exact exchange falls from 100% at short range to 28% at long range, which is the inverse of the crystal's electronic permittivity, and is half way between at 0.3 Å.", "As the Fermi level rises through the gap, the defect's charge goes from +1 to −1. (+1/−1) lies 5.23 eV above the valence-band top and 2.81 eV below the conduction-band bottom. It takes more than one electron at once (negative U), and there the charge 0 lies 0.81 eV higher.", "Counting from the valence-band top, the study from r²SCAN's energies, in HSE06's gap of 6.3 eV, has (+1/−1) at 4.05 eV. That puts (+1/−1) 2.28 eV below HSE06's conduction-band bottom.", "At a charge of +1, it has 6 O at 1.90 to 1.98 Å, where Sc had 6 O at 2.07 to 2.18 Å. At a charge of −1, it has 4 O at 2.08 to 2.29 Å, where Sc had 6 O at 2.07 to 2.18 Å (of which 2 O are now 2.63 to 2.83 Å away), and lies 0.3 Å off the site.", "The remaining notes are on the crystal's structure and ground state.", "The crystal lies 11 meV per atom above another structure of this formula, one from the Materials Project in space group Fd-3m."]}, "run_times": {"this_property": ["Our DFT code, r²SCAN DFPT permittivity and Born charges with their ground state (11 atoms, 80 k-points, further k-points of its own for the field's response): 8 s on 16 vCPUs (AMD EPYC).", "Our DFT code, RPA@r²SCAN dielectric matrix at one q-point with its ground state (11 atoms, 5 k-points, 1,231 empty bands, 150 eV screening cutoff): 15 s on 16 vCPUs (AMD EPYC).", "Our DFT code, DD-RSH-CAM single point (11 atoms, 48 k-points): 25 s on 16 vCPUs (AMD EPYC).", "Our DFT code, DD-RSH-CAM's screened stand-in single point with band energies (11 atoms, 48 k-points, bands at 2 k-points): 40 s on 16 vCPUs (AMD EPYC).", "Our DFT code, r²SCAN single point (11 atoms, 80 k-points): 5 s on 4 vCPUs (AMD EPYC).", "Our DFT code, HSE06 single point with band energies (11 atoms, 48 k-points, bands at 2 k-points): 27 s on 16 vCPUs (AMD EPYC).", "Our DFT code, r²SCAN single point with band energies (11 atoms, 144 k-points, bands at 4 k-points): 7 s on 4 vCPUs (AMD EPYC).", "Our DFT code, r²SCAN DFPT Γ-point phonons, permittivity and Born charges with their ground state (11 atoms, 80 k-points, further k-points of its own for the field's response): 20 s on 16 vCPUs (AMD EPYC).", "pydefect, finite-size charge corrections, 10 runs: 2 to 4 s each on 4 vCPUs (AMD EPYC), summing to 28 s.", "Its runs, timed or not, include those on the perfect crystal, and the semilocal search for the defect's structures."]}}